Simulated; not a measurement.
{"material": "amorphous Si₈₉Zr₁₁ oxide", "nominal_atomic_percent": {"O": 66.67, "Si": 29.67, "Zr": 3.67}, "how_its_cells_were_made": "The learned potential PET-MAD-S 1.6 cooled 6 melts of about 100 atoms (starting temperature 4200 to 4500 K) at 92 to 99 K/ps, with its pressure corrected to DFT's, to 45% of their starting temperature, and then to 300 K in a few ps. VASP, in r²SCAN+rVV10 without spin, then relaxed each glass's atoms and volume at 0 K. Springs kept the hot anions from pairing. So fast a quench leaves more disorder than a real glass has, and the composition may really crystallise or unmix.", "cell": "Number 5 of 6. One cell's values scatter about the glass's.", "atoms_in_the_cell": {"O": 66, "Si": 30, "Zr": 3}, "structure": {"method": "A learned potential's quench, last relaxed in r²SCAN+rVV10 by our DFT code.", "cubic_cell_side_angstrom": 11.544, "positions_angstrom": {"O": [[1.9, 8.01, 7.8], [6.05, 9.43, 4.97], [4.49, 9.64, 0.73], [9.06, 3.79, 9.73], [9.0, 2.77, 5.51], [5.89, 6.4, 6.21], [8.42, 7.24, 5.11], [3.66, 3.22, 1.09], [10.89, 10.04, 1.63], [2.08, 10.22, 1.64], [11.48, 5.24, 2.13], [10.55, 9.52, 5.35], [6.25, 8.81, 2.42], [4.6, 4.32, 10.52], [5.09, 1.43, 8.44], [4.27, 10.38, 3.25], [11.4, 2.76, 1.68], [0.57, 0.23, 0.13], [0.51, 0.45, 2.78], [3.25, 6.05, 5.98], [11.36, 2.5, 4.28], [9.62, 8.13, 2.93], [9.12, 8.42, 0.46], [11.54, 7.6, 1.16], [0.48, 7.23, 3.77], [8.38, 6.25, 10.64], [9.4, 3.75, 3.08], [2.21, 2.35, 3.05], [10.01, 1.3, 10.41], [3.87, 5.32, 3.47], [0.5, 0.56, 9.04], [5.28, 1.43, 5.78], [3.55, 3.71, 8.28], [10.48, 4.9, 5.09], [8.6, 8.64, 9.53], [0.06, 3.22, 9.38], [10.96, 7.87, 8.73], [4.3, 6.3, 8.82], [10.66, 10.16, 10.23], [9.08, 0.21, 6.03], [1.93, 4.29, 10.9], [0.55, 3.66, 6.81], [9.92, 2.03, 7.86], [10.96, 5.4, 10.63], [4.65, 9.08, 7.14], [4.76, 6.99, 1.33], [6.22, 3.84, 5.45], [6.4, 11.0, 7.13], [1.14, 5.73, 8.83], [1.48, 4.86, 4.68], [0.08, 0.21, 6.3], [7.95, 5.56, 6.97], [3.64, 3.52, 5.36], [9.34, 4.33, 0.7], [3.78, 0.69, 1.58], [6.6, 8.16, 11.33], [2.64, 1.41, 7.59], [0.14, 6.44, 6.57], [7.39, 1.82, 7.34], [4.17, 7.86, 3.72], [2.29, 6.67, 1.98], [5.96, 4.39, 8.12], [7.23, 8.45, 7.09], [4.86, 2.42, 3.37], [9.96, 10.14, 7.78], [3.24, 2.08, 10.22]], "Si": [[10.43, 4.06, 1.85], [5.03, 2.8, 4.95], [3.33, 3.46, 11.09], [3.08, 4.94, 4.85], [10.35, 10.76, 6.33], [0.62, 2.03, 2.94], [3.63, 2.1, 8.63], [10.07, 2.58, 9.42], [3.65, 2.14, 2.3], [8.14, 7.86, 10.88], [8.83, 1.67, 6.67], [0.64, 10.97, 1.53], [6.0, 1.01, 7.17], [3.65, 10.62, 1.76], [6.48, 4.88, 6.68], [0.7, 6.66, 2.28], [5.21, 9.12, 3.64], [5.55, 8.39, 1.0], [10.04, 3.44, 4.51], [11.21, 0.15, 10.34], [3.77, 6.7, 2.61], [10.29, 8.56, 1.54], [6.09, 9.52, 6.59], [7.46, 7.02, 6.34], [0.38, 4.94, 5.87], [0.68, 4.66, 9.94], [4.62, 4.74, 8.96], [9.39, 5.01, 10.79], [0.63, 7.06, 8.03], [10.06, 9.2, 9.07]], "Zr": [[10.31, 7.7, 4.68], [0.72, 1.69, 7.43], [3.71, 7.38, 7.31]]}}, "density": {"method": "The volume that VASP's r²SCAN+rVV10 gave after the learned potential's quench.", "known_error": "It was 4% from the measured density (root mean square) in 45 oxide glasses and dense films.", "g_per_cm3": 2.34}, "thermal_conductivity": {"method": "Calculated by the harmonic theory of Allen and Feldman, in r²SCAN+rVV10 without spin, by our plane-wave PAW DFT code. That relaxed the cell's atoms again at its volume, to 0.003 eV/Å, and found its force constants by perturbation theory, at 500 eV and Γ. They were interpolated to 4×4×4 wavevectors, with the long-ranged forces of the Born charges. A mode's diffusivity sums its couplings to the others by the heat flux, and we gave that sum's delta function a Gaussian's standard deviation of 1.5 meV, which is four spacings of the lower half of the modes. The modes have Bose–Einstein statistics, and the structure is frozen at every temperature. Anharmonicity, the long free paths of sound waves, any electrons' heat and a film's interfaces are left out.", "known_error": "It usually reads low, and it failed its check on films. For about 55 bulk oxide glasses at room temperature, it gave a median 0.8 of the measured value, and 0.65 to 1.1 for eight in ten. About a quarter of those were measured as diffusivities, which we multiplied by our own heat capacities. For 19 oxide and nitride films the median was 0.8 too, but that range was 0.5 to 1.6, and it predicted the changes between one laboratory's films no better than assuming none. In–Zn and In–Ga–Zn oxides read 0.45 to 0.75, and no oxide of Hf or Zr could be checked. Other temperatures are nearly unchecked, and the cold values can be much lower still, as Si₃N₄'s was at 100 K.", "at_300_k_w_per_m_k": 0.682, "along_x_y_and_z_at_300_k_w_per_m_k": [0.552, 0.836, 0.657], "by_temperature_w_per_m_k": {"100 K": 0.332, "150 K": 0.463, "200 K": 0.558, "250 K": 0.628, "300 K": 0.682, "400 K": 0.759, "500 K": 0.809, "600 K": 0.842}}, "dielectric_response": {"method": "Perturbation theory in r²SCAN+rVV10 by our DFT code, on a shifted 2×2×2 mesh, with the ions' part from the harmonic modes at Γ. One soft mode can dominate that part in a cell.", "known_error": "These weren't themselves checked against measurements. In 356 oxide cells both constants were a median 2% above those of a method in VASP, whose static constant erred by about 25% against measured oxides. That one was 1.6 to 1.8 times too high for five of nine films with much La or Zr, and only 0.4 to 0.6 of the four highest measured constants, those of Nb₂O₅, SrTa₂O₆, LaLuO₃ and a bismuth borate.", "electronic_dielectric_constant": 2.22, "static_dielectric_constant": 4.16, "mean_born_charges_e": {"O": -1.64, "Si": 3.2, "Zr": 4.15}}, "run_times": ["r²SCAN+rVV10 relaxation, perturbation theory with a field and Allen–Feldman sums in our DFT code (99 atoms): 442 s on 16 vCPUs (AMD EPYC)."]}